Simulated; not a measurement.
{"formula": "GaSnMoO6", "space_group": "P4_2nm", "property": "piezoelectric response", "method": {"name": "r²SCAN+U (U = 2.7 eV on Mo), from the Berry phases and stresses of strained cells, the Born charges and the vibrations at Γ, at 0 K, with those charges from Berry phases, and with the electronic permittivity in HSE06, in its magnetic order", "program": "dft", "known_error": "In our tests of r²SCAN on three crystals like wurtzite, d₃₃ was 2 to 20% from the measured one, and a soft crystal's coefficients, or those whose electrons' and atoms' parts largely cancel, can be much further off; none of those tests was on a magnet."}, "notes": ["Perturbation theory here doesn't take r²SCAN with spin, so the electronic permittivity, on which k² and g rest in part, is HSE06's. In our tests HSE06's electronic permittivity was 5% below the measured one in MnO, and 7 to 25% below PBEsol+U's in four oxides.", "The coefficients are the independent ones of one domain, in Voigt's notation, with x along a and y in the plane of a and b. e is for a held strain, and d for a free crystal. Both change sign in the inverted crystal.", "The values leave out spin–orbit coupling.", "The remaining notes are on the crystal's structure and ground state.", "The gap in r²SCAN+U may be too narrow, but a U on Mo or W can also open a gap in a crystal that is really a metal.", "r²SCAN+U can choose the wrong magnetic order, or give one to a crystal that really has none.", "A U can give moments to a compound with one d electron that really has none, as it does the metal SrVO₃, and VO₂, whose ions really pair."], "caution": "Some of these results are doubtful; see the notes after them.", "values": {"largest_longitudinal_e_C_per_m2": 0.28, "largest_longitudinal_d_pC_per_N": 1.0, "largest_shear_d_pC_per_N": 2.3, "size_of_hydrostatic_d_pC_per_N": 0.5, "largest_longitudinal_g_mV_m_per_N": 4.4, "largest_thickness_coupling_k2_percent": 0.1, "largest_shear_thickness_coupling_k2_percent": 0.2, "largest_clamped_film_e31f_C_per_m2": 0.24, "largest_harvesting_figure_GPa": 0.25, "e_C_per_m2": {"e15": -0.26, "e31": -0.1, "e33": -0.17}, "d_pC_per_N": {"d15": -2.3, "d31": -0.1, "d33": -0.3}, "elastic_constants_GPa": {"C11": 295, "C12": 189, "C13": 165, "C33": 440, "C44": 116, "C66": 202}}, "structure": {"cell": {"a": 4.612, "c": 9.358}, "sites": [["Ga", "2a", 0, 0, 0], ["Sn", "2a", 0, 0, 0.334], ["Mo", "2a", 0, 0, 0.6672], ["O", "4c", 0.1885, 0.1885, 0.8338], ["O", "4c", 0.1989, 0.1989, 0.5057], ["O", "4c", 0.2032, 0.2032, 0.163]], "relaxed_in": "r²SCAN+U (U = 2.7 eV on Mo)", "starting_structure": "a calculated one from the Alexandria database"}, "ground_state": {"method": "r²SCAN+U", "program": "dft", "energy_above_hull_meV_per_atom": 14, "magnetic_order": "antiferromagnetic"}, "notes_on_the_results": {"notes": ["The longitudinal e is largest in size along any direction 47° from c, at −0.28 C/m². Of that, +0.04 comes from the electrons with the atoms held, and −0.32 from the atoms' shifts, to which the vibration at 198 cm⁻¹ (73% O and 19% Sn, by kinetic energy) gives −0.31.", "A plate's most nearly longitudinal thickness vibration has a coupling k² of up to 0.1%, with the plate's normal along (x, y, z) = (0.76, 0.00, 0.65). Along it, the static permittivity with the cell held is 25.4, and the stiffness against stretching is 371 GPa. A shear thickness vibration's k² is up to 0.2%, with the normal along any direction normal to c. Its motion is along (x, y, z) = (0.00, 0.00, 1.00) if the normal lies along x, with an e of 0.26 C/m² in size and a stiffness at zero field of 116 GPa. The static permittivity along that normal is 30.8.", "In a film that its substrate holds in the plane, the transverse coefficient e₃₁,f, which is the charge on its faces for a stretch in the plane, is up to 0.24 C/m² in size, with the film's normal along any direction 57° from c. With that normal, e₃₁,f is +0.24 C/m² for a stretch along (x, y, z) = (−0.54, 0.00, 0.84) if the normal lies between x and z, against +0.06 for one across that. Of the +0.24, −0.09 comes from the electrons with the atoms held, and +0.33 from the atoms' shifts, to which the vibration at 198 cm⁻¹ (73% O and 19% Sn, by kinetic energy) gives +0.48. The harvesting figure e₃₁,f²/ε is up to 0.25 GPa, with the normal along (x, y, z) = (0.58, 0.58, 0.58), where the film's relative permittivity is 26.6.", "In size, the largest longitudinal d is 1.0 pC/N, along any direction 52° from c. The largest voltage coefficient g of a plate with electrodes on its faces, which is d over the free crystal's permittivity, both along its normal, is 4.4 mV m/N, along any direction 45° from c. The largest shear coefficient of any cut is 2.3 pC/N in size, with the field along any direction normal to c, and the shear in a plane that contains the field. The hydrostatic coefficient, which is the polarisation that an equal pressure on all sides gives, is 0.5 pC/N in size. For a field along the polar axis, in whichever sense gives the larger result, the least of the three principal strain coefficients is 0.1 pC/N. That is no further from zero than its error of 0.8 pC/N, so its sign isn't settled.", "For comparison, the crystal was relaxed again and calculated wholly in PBEsol, with a U of 4.38 eV on Mo. Its volume there is 0.2% larger. Its gap on the k-mesh is then 2.03 eV. That gives a largest longitudinal e of 0.22 C/m² and d of 0.8 pC/N. That relaxation, and any run in PBEsol with phonons or Berry phases, count in this record's times, but not in its values."]}, "run_times": {"this_property": ["r²SCAN+U finite-difference Γ-point phonons with their ground state (18 atoms, 64 k-points, spin-polarised): 5.6 min on 16 vCPUs (AMD EPYC).", "r²SCAN+U single point with Berry-phase polarisation, 24 runs (18 atoms, spin-polarised): from 12 s to 38 s (both of those: 147 k-points) on 16 vCPUs (AMD EPYC), summing to 8.4 min.", "r²SCAN+U single point with Berry-phase polarisation, 3 runs (18 atoms, 108 k-points, spin-polarised): 37 to 39 s each on 4 vCPUs (AMD EPYC), summing to 1.9 min.", "HSE06 single point (18 atoms, 32 k-points, spin-polarised): 2.2 min on 16 vCPUs (AMD EPYC).", "HSE06 DFPT permittivity and Born charges with their ground state (18 atoms, 32 k-points, spin-polarised): 8.4 min on 32 vCPUs (AMD EPYC).", "PBEsol+U single point, 5 runs (18 atoms, spin-polarised): from 14 s (32 k-points, light settings) to 40 s (192 k-points) on 4 vCPUs (AMD EPYC), summing to 1.8 min.", "PBEsol+U search for the lowest filling of the orbitals, 2 runs (18 atoms, 16 k-points, spin-polarised, light settings): 9 to 60 s each on 4 vCPUs (AMD EPYC).", "PBEsol+U relaxation (18 atoms, 75 k-points, spin-polarised, 5 steps): 16 s on 16 vCPUs (AMD EPYC).", "PBEsol+U single point with band energies, 3 runs (18 atoms, 192 k-points, spin-polarised): from 17 s (bands at 53 k-points) to 26 s (bands at 88 k-points) on 16 vCPUs (AMD EPYC), summing to 63 s.", "PBEsol+U DFPT Γ-point phonons, permittivity and Born charges with their ground state (18 atoms, 64 k-points, further k-points of its own for the field's response, spin-polarised): 1.9 min on 16 vCPUs (AMD EPYC).", "PBEsol+U single point with Berry-phase polarisation, 3 runs (18 atoms, 108 k-points, spin-polarised): 23 to 27 s each on 4 vCPUs (AMD EPYC), summing to 75 s.", "PBEsol+U single point with Berry-phase polarisation, 2 runs (18 atoms, 108 k-points, spin-polarised): 18 s each on 16 vCPUs (AMD EPYC).", "Together these used 10 vCPU-hours."]}}